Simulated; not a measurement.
{"formula": "ZnSnP2", "space_group": "I-42d", "property": "the elastic constants, and the bulk, shear and Young's moduli", "method": {"name": "small strains, starting from the crystal as relaxed in r²SCAN+D4", "program": "our DFT code", "run_in": "r²SCAN+D4", "as_run": ["Our DFT code strained the relaxed crystal, in r²SCAN+D4."], "in_general": "The cell is strained slightly along each independent direction, its atoms are relaxed, and the elastic constants are read from the stresses, in the ground state's own method and magnetic order. The moduli are Hill's means for a dense polycrystal at 0 K. They say how a perfect crystal gives at first, and nothing of when it yields or breaks. Our DFT code, VASP or ABINIT gives the forces and stresses, and our own scripts fit the constants to them. Outside our DFT code they also relax the atoms, and they correct VASP's stress for its cutoff."}, "notes": ["Our DFT code strained the relaxed crystal, in r²SCAN+D4."], "values": {"bulk_modulus_in_GPa": 76, "shear_modulus_in_GPa": 44, "Young's_modulus_in_GPa": 111}, "structure": {"cell": {"a": 5.631, "c": 11.28}, "sites": [["Zn", "4a", 0, 0, 0], ["Sn", "4b", 0, 0, 0.5], ["P", "8d", 0.2279, 0.25, 0.125]], "relaxed_in": "r²SCAN+D4", "starting_structure": "a calculated one from the Materials Project"}, "notes_on_the_results": {"notes": ["Elastic constants in GPa (atoms relaxed under strains of about 1%, x along a and y in the plane of a and b): C₁₁ = 114, C₁₂ = 56.0, C₁₃ = 56.3, C₃₃ = 117, C₄₄ = 57.9, C₆₆ = 57.6.", "A polycrystal, by Hill's mean: bulk modulus 75.7 GPa, shear modulus 44.1 GPa, Young's modulus 111 GPa, Poisson's ratio 0.26.", "A scan of these strained cells with the program dftd4 found no sharp step in D4."]}, "run_times": {"this_calculation": ["Our DFT code, r²SCAN+D4 relaxation in a fixed cell for the elastic constants, 2 runs (8 atoms, 5×5×5 k-mesh, 5 steps): 18 to 31 s each on 16 vCPUs (AMD EPYC).", "Our DFT code, r²SCAN+D4 relaxation in a fixed cell for the elastic constants, 3 runs (8 atoms, 5×5×5 k-mesh): from 15 s (2 steps) to 77 s (5 steps) on 4 vCPUs (Intel Xeon), summing to 2.8 min.", "dftd4, D4 dispersion coefficients under strain (8 atoms): 1 s on 4 vCPUs (AMD EPYC).", "Together these used 24 vCPU-minutes."]}}